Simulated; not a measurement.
{"formula": "BaTa2O6", "space_group": "P-31m", "property": "point defect", "of": {"defect": "C on O's site"}, "method": {"name": "HSE06 supercell at one k-point, with the atoms held where r²SCAN left them after a search in PBEsol, and corrected for its size", "program": "VASP 6.6.1, with our DFT code for the band gap and the permittivities, and pydefect 0.10.1 for the correction"}, "notes": ["Charges from +4 to −2 were calculated, in a supercell of 72 atoms whose images lie 10.7 Å apart. There, at one mean-value k-point, away from Γ, VASP relaxed 25 defect structures with PBEsol, and then, with r²SCAN, the best at each charge that the defect held. A relaxation stops, often at its first step in the second functional, once it is predicted to gain under 4 meV more in the first or 8 meV in the second, and that gain is counted. One that runs out of steps may have up to 50 meV left. The size correction (after Kumagai and Oba) uses a static permittivity of 9.5 to 18.3 by axis.", "In such a compound of Ta, HSE06's gap may be too wide as well as too narrow, and the levels' depths err with it.", "The remaining notes are on the crystal's structure and ground state.", "In a wide-gap oxide of Ti, V, Nb, Ta, Mo or W, the gap in r²SCAN is typically 0 to 15% below the measured edge of absorption, by our tests."], "caution": "Some of these results are doubtful; see the notes after them.", "structure": {"cell": {"a": 5.351, "c": 5.679}, "sites": [["Ba", "1a", 0, 0, 0], ["Ta", "2d", "1/3", "2/3", 0.5], ["O", "6k", 0.3953, 0, 0.303]], "relaxed_in": "r²SCAN", "starting_structure": "a calculated one from the Alexandria database"}, "values": {"host_band_gap_eV": 5.93, "stable_charges": [4, 2, 1, -2], "further_charges_may_be_stable": true, "transition_levels": [{"charges": "+4/+2", "above_valence_band_eV": 1.99, "below_conduction_band_eV": 3.94}, {"charges": "+2/+1", "above_valence_band_eV": 2.63, "below_conduction_band_eV": 3.3}, {"charges": "+1/-2", "above_valence_band_eV": 3.22, "below_conduction_band_eV": 2.71}]}, "ground_state": {"method": "r²SCAN", "program": "our DFT code", "energy_above_hull_meV_per_atom": 17, "magnetic_order": "none"}, "notes_on_the_results": {"notes": ["VASP then ran HSE06 on seven of the defect's structures and on the perfect cell, with the atoms held. Those are the states that were stable in r²SCAN or might become so, and the hybrid hasn't tested any other charge. The valence-band top is the perfect cell's highest level, moved by r²SCAN's step from its k-point to the true top, and the gap of 5.9 eV is HSE06's by our DFT code. These values leave out spin–orbit coupling, which narrows the ground state's gap by 0.05 eV.", "As the Fermi level rises through the gap, the defect's charge goes from +4 to +2, then +1, then −2. (+4/+2) lies 1.99 eV above the valence-band top and 3.94 eV below the conduction-band bottom. It takes more than one electron at once (negative U), and there the charge +3 lies 0.50 eV higher. (+2/+1) lies 2.63 eV above the valence-band top and 3.30 eV below the conduction-band bottom. (+1/−2) lies 3.22 eV above the valence-band top and 2.71 eV below the conduction-band bottom. It takes more than one electron at once, but there the charge 0 lies 0.03 eV higher and −1 lies 0.05 eV higher, so near that a negative U isn't shown.", "Counting from the valence-band top, the study from r²SCAN's energies, in the same gap, has (+4/+2) at 1.95 eV; (+2/+1) at 2.43 eV; (+1/−1) at 3.11 eV; (−1/−2) at 3.20 eV.", "At a charge of −2, it has 2 Ta at 1.94 Å and 1 Ba at 2.74 Å, where O had 2 Ta at 1.99 Å and 1 Ba at 2.73 Å, and lies 0.3 Å off the site. At a charge of +1, with one unpaired electron and 79% of the atoms' spin on one C and one O, it has 1 O at 1.47 Å and 2 Ta at 2.05 Å, where O had 2 Ta at 1.99 Å and 1 Ba at 2.73 Å (of which 1 Ba is now 3.26 Å away), and lies 0.6 Å off the site. At a charge of +2, it has 1 O at 1.29 Å and 2 Ta at 2.08 Å, where O had 2 Ta at 1.99 Å and 1 Ba at 2.73 Å (of which 1 Ba is now 3.99 Å away), and lies 1.1 Å off the site. At a charge of +4, it has 2 O at 1.32 Å, where O had 2 Ta at 1.99 Å and 1 Ba at 2.73 Å (of which 1 Ba is now 5.59 Å away and 2 Ta are now 3.26 to 3.29 Å away), and lies 2.8 Å off the site, and one O atom has moved 2.1 Å towards the defect's site.", "At a charge of +4, HSE06 leaves a force of 0.9 eV/Å, net of any in the perfect cell, on an atom, so that state might gain up to some tenths of an eV by relaxing.", "At a charge of +4 at least one starting structure didn't settle, or rearranged the whole cell, and is left out.", "No charge more positive than +4 was calculated, though it may reach one, so a level may be missing. At a charge of +4 it has moved so far that it is really an interstitial beside a vacancy. Only the nearest neighbours are listed, so longer bonds may be left out.", "The remaining notes are on the crystal's structure and ground state.", "The crystal lies 17 meV per atom above another structure of this formula, one built by analogy with a form of BaNb₂O₆, in space group Pbam."], "on_the_method": {"known_error": "Only two deep acceptors' levels were checked, which were 0.06 and 0.13 eV deeper than measured."}}, "run_times": {"this_property": ["Our DFT code, r²SCAN single point (9 atoms, 81 k-points): 4 s on 4 vCPUs (AMD EPYC 9R45).", "Our DFT code, HSE06 single point with band energies (9 atoms, 4×4×4 k-mesh, bands at 5 k-points): 67 s on 16 vCPUs (Intel Xeon).", "Our DFT code, r²SCAN single point with band energies (9 atoms, 180 k-points, bands at 4 k-points): 8 s on 4 vCPUs (Intel Xeon 6975P-C).", "Our DFT code, r²SCAN DFPT Γ-point phonons, permittivity and Born charges with their ground state (9 atoms, 81 k-points, further k-points of its own for the field's response): 13 s on 16 vCPUs (AMD EPYC).", "pydefect, finite-size charge corrections, 32 runs: 2 to 4 s each on 4 vCPUs, summing to 75 s.", "Its runs, timed or not, include those on the perfect crystal, and the semilocal search for the defect's structures."]}}